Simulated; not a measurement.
{"formula": "Sr2Au4GaSn3", "space_group": "P-4m2", "property": "optical response and colour of a metal", "method": {"name": "r²SCAN", "program": "dft", "known_error": "In our tests on 21 metals, its reflectance near 633 nm missed the measured one by 4 percentage points in the median, but by 19 to 28 in copper, TiN and AuAl₂, and in an earlier test by 38 in VN."}, "notes": ["The spectrum is that of independent particles, without local fields or spin–orbit coupling. The free electrons' damping isn't calculated, but taken as 0.1 eV. The transitions between bands are smeared by 0.1 eV, and their lifetimes, which would smooth peaks and dips, are left out.", "A reflectance is a flat surface's at normal incidence, and the colour is that of its mirror reflection in daylight. They and ε are means over polarisations. The film is free-standing and has that mean ε, and the sunlight is AM1.5G. The sphere is far smaller than the wavelength, and a value for a range is a mean over photon energy.", "r²SCAN puts the filled d bands of Au too high, so any transitions from them begin too low, in a true metal by some tenths of an eV.", "The lowest plasmon is taken as the first energy at which ε₁ rises through zero with an ε₂ under 2, or under 5 if that zero is sharp. The strongest peak of energy loss can lie far higher. Over 8 eV ε₁ often grazes zero, so the plasmon can be many eV wide, and another zero could have counted. Its energy hasn't been tested against measurement."], "values": {"unscreened_plasma_energy_of_free_electrons_eV": 5.36, "least_unscreened_plasma_energy_over_polarisations_eV": 4.87, "polarisation_of_plasmon_and_onset": "across c", "lowest_plasmon_eV": 11.93, "interband_onset_eV": null, "reflectance_percent": {"450 nm": 49, "550 nm": 57, "633 nm": 60, "650 nm": 61}, "permittivity_at_633_nm": {"ε1": -6.7, "ε2": 16}, "interband_ε2": {"0.5 eV": 47, "0.75 eV": 34, "1 eV": 23, "1.25 eV": 19, "1.5 eV": 21, "2 eV": 15, "3 eV": 9.5, "5 eV": 5.5}, "plasmonic_quality_−ε1/ε2_at_633_nm": 0.43, "colour_CIELAB": {"L*": 80, "a*": 1, "b*": 8, "C*": 8}, "sunlight_absorbed_by_an_opaque_piece_percent": 36, "daylight_through_a_10_nm_film_percent": 32, "width_of_hyperbolic_range_eV": 0.0, "absorption_of_a_small_sphere_in_water_um2_per_um3": {"400 to 700 nm": 23, "700 to 1350 nm": 5.8}, "mean_interband_ε2_from_800_to_2500_nm": 27}, "structure": {"cell": {"a": 4.65, "c": 11.182}, "sites": [["Sr", "2g", 0, 0.5, 0.2471], ["Au", "1a", 0, 0, 0], ["Au", "1b", 0.5, 0.5, 0], ["Au", "2g", 0, 0.5, 0.6263], ["Ga", "1c", 0.5, 0.5, 0.5], ["Sn", "1d", 0, 0, 0.5], ["Sn", "2g", 0, 0.5, 0.8669]], "relaxed_in": "r²SCAN", "starting_structure": "a calculated one from the Alexandria database"}, "ground_state": {"method": "r²SCAN", "program": "dft", "energy_above_hull_meV_per_atom": 9, "magnetic_order": "none"}, "notes_on_the_results": {"notes": ["The free electrons' plasma energy is 5.36 eV (5.6 across c and 4.9 along c). The plasmon is given for light polarised across c, where the crystal conducts best. With the transitions between bands, the lowest plasmon lies at 11.93 eV, where that polarisation's ε₁ rises through zero and ε₂, with the free electrons' part, is 1.0.", "For light polarised across c, the ε₂ of the transitions between bands is already over 1 at 0.3 eV, the lowest energy that is looked at, so no onset is given. A clear window, in which it stays under 1 just above the plasmon, is looked for only where the plasmon lies under 5 eV.", "The absorption of a small sphere of it in water has no strong, clear peak between 0.5 and 5 eV, but rises to 88 μm² per μm³ by 5 eV. The sphere's plasmon needs ε₁ near −3.5 and a small ε₂.", "From 2.58 eV to 3.30 eV, ε₁ is negative for one polarisation and positive for another, and that is the widest of several such stretches. But to count as hyperbolic it has to be larger in size than ε₂ in both, and no such range is 0.05 eV wide. Within that stretch it comes nearest at 2.72 eV, where ε is −4.7 + 10i across c and 1.1 + 9.2i along c."]}, "run_times": {"this_property": ["r²SCAN single point with independent-particle optics (10 atoms, 256 k-points, 128-point k-mesh for the optics, 156 bands, k·p interpolation between the k-points): 2.3 min on 4 vCPUs (AMD EPYC)."]}}